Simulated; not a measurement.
{"formula": "K3Er2YSe6", "space_group": "C2/m", "property": "refractive index and optical absorption", "method": {"name": "r²SCAN+rVV10 by independent particles, moved to HSE06's gap, without excitons, local fields, phonons or spin–orbit coupling", "program": "our DFT code", "known_error": "We have no test with 4f electrons held in the core, and in our tests on 54 other crystals with direct gaps over 1.2 eV, it missed the refractive index measured below the gap by 3% on average."}, "notes": ["The 4f electrons of Er are held in the core, so every transition from or to them is missing, and the real crystal can absorb light below these onsets.", "The onsets share the error of HSE06's gap. In our tests on six semiconductors with 4f electrons in the core, HSE06's gap was narrower than the measured one, mostly an edge of absorption, by 0.35 eV on average and by up to 0.6.", "Coordinates of k are in the reciprocal axes of the conventional cell.", "The remaining notes are on the crystal's structure and ground state.", "Er is calculated as trivalent, with its 4f electrons held in the core, so their moment and levels are left out. Its PAW file is pslibrary's, regenerated with an added f projector that was set by agreement with VASP.", "The gap in r²SCAN+rVV10 is usually too narrow, but the 4f levels that are left out, above all Pr's and Tb's, can really lie inside a wide gap, and make the real one narrower still."], "values": {"refractive_index_at_long_wavelengths": 2.27, "electronic_permittivity": 5.14, "refractive_index_at_589_nm": 2.4, "refractive_index_at_589_nm_by_polarisation": {"perpendicular to the ab plane": 2.3, "along a": 2.45, "along b": 2.45}, "birefringence_at_long_wavelengths": 0.117, "birefringence_at_589_nm": 0.159, "abbe_number": 12, "onset_of_direct_absorption_at_1_per_μm_eV": 3.63, "onset_above_band_gap_eV": 0.88, "onset_of_direct_absorption_at_10_per_μm_eV": 3.71, "direct_absorption_at_589_nm_per_μm": 0, "efficiency_of_an_ideal_solar_cell_0.5_μm_thick_by_direct_absorption_percent": 0.6}, "structure": {"cell": {"a": 7.181, "b": 12.438, "c": 7.92, "beta": 107.6}, "sites": [["K", "2a", 0, 0, 0], ["K", "4g", 0, 0.3339, 0], ["Er", "4h", 0, 0.1668, 0.5], ["Y", "2d", 0, 0.5, 0.5], ["Se", "4i", 0.2327, 0, 0.7063], ["Se", "8j", 0.2369, 0.332, 0.7066]], "relaxed_in": "r²SCAN+rVV10", "starting_structure": "a calculated one from the Alexandria database"}, "ground_state": {"method": "r²SCAN+rVV10", "program": "our DFT code", "energy_above_hull_meV_per_atom": 0, "magnetic_order_without_4f_moments": "none"}, "notes_on_the_results": {"notes": ["Every transition is moved up by 0.52 eV, which makes the least direct gap 3.31 eV, as in HSE06. The band gap in HSE06 is 2.75 eV, and without phonons nothing is absorbed between the two.", "The transition across r²SCAN+rVV10's least direct gap, at a point near k = (0, 0.85, 0), is forbidden or nearly so: its Kane energy 2|p|²/m is under 0.01 eV. The first transition at that point whose mean Kane energy is 1 eV or more lies 0.51 eV higher.", "Direct absorption that is under 1 per μm, but can still matter in a thick piece, begins at the least direct gap of 3.31 eV.", "The polarisations' onsets lie close together: their spread, from where one reaches 1 per μm to where all do, is 0.05 eV.", "Up to 10 eV, the mean ε₂, smoothed by 0.1 eV, has peaks of 9.5 at 4.2 eV, 8.1 at 6.6 eV and 7.9 at 7.7 eV.", "Sunlight (AM1.5G) offers 3.5 mA/cm² above the band gap of 2.75 eV, of which a film 500 nm thick on a mirror, with no reflection at its front, absorbs 0.3 by direct transitions. With only the radiative loss of a perfect absorber with that gap, a film's efficiency would be 0.6%. With so indirect a gap a real film also absorbs with a phonon's help, as silicon does, and could be far more efficient."]}, "run_times": {"this_property": ["Our DFT code, HSE06 single point with band energies (12 atoms, 30 k-points, bands at 6 k-points): 4.7 min on 16 vCPUs (Intel Xeon).", "Our DFT code, r²SCAN+rVV10 single point with independent-particle optics (12 atoms, 60 k-points, 30-point k-mesh for the optics, 154 bands, k·p interpolation between the k-points): 3.7 min on 4 vCPUs (Intel Xeon).", "Our DFT code, r²SCAN+rVV10 single point with independent-particle optics (12 atoms, 60 k-points, 1 k-point for the optics, 41 empty bands): 43 s on 4 vCPUs (Intel Xeon).", "Together these used 93 vCPU-minutes."]}}